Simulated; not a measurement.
{"formula": "MgCdZn2S4", "space_group": "I-42m", "property": "band gap", "method": {"name": "HSE06, without phonons or spin–orbit coupling, but for the values that name the coupling", "program": "dft", "known_error": "In our tests on 150 semiconductors to which it gave 1 to 4 eV, HSE06 missed the measured gap by 0.3 eV on average, and was up to about 1 eV too narrow in ionic ones."}, "values": {"band_gap_eV": 3.21, "gap_type": "direct", "valence_top_at": "Γ", "conduction_bottom_at": "Γ", "least_direct_gap_eV": 3.21, "band_gap_with_spin_orbit_eV": 3.19}, "structure": {"cell": {"a": 5.55, "c": 11.26}, "sites": [["Mg", "2a", 0, 0, 0], ["Cd", "2b", 0, 0, 0.5], ["Zn", "4d", 0, 0.5, 0.25], ["S", "8i", 0.2425, 0.2425, 0.1347]], "relaxed_in": "r²SCAN", "starting_structure": "a calculated one from the Alexandria database"}, "ground_state": {"method": "r²SCAN", "program": "dft", "energy_above_hull_meV_per_atom": 25, "band_gap_eV": 2.62, "magnetic_order": "none"}, "notes_on_the_results": {"notes": ["The gap with spin–orbit coupling is HSE06's, less the 0.02 eV that the coupling takes from the gap in r²SCAN on this structure."]}, "run_times": {"this_property": ["HSE06 single point (8 atoms, 75 k-points): 25 s on 16 vCPUs (Intel Xeon).", "r²SCAN+SOC single point with band energies (8 atoms, 75 k-points, with a search for the band edges): 34 s on 16 vCPUs (AMD EPYC).", "Together these used 16 vCPU-minutes.", "Of these, the runs added for a study of the band edges with spin–orbit coupling used 9.1 vCPU-minutes."]}}